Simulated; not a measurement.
{"formula": "Na3InCl6", "space_group": "P-31c", "property": "Bader charges", "method": {"name": "r²SCAN+rVV10, with Bader's analysis of the density", "program": "our DFT code", "known_error": "In our tests on over 100 crystals, our DFT code's and VASP's mean charges of an element differed by 0.01 e in the median, and by about 0.3 e at most, in perchlorates, where our DFT code's match a calculation with all the electrons."}, "notes": ["A Bader charge is not an oxidation state: in a salt it's usually smaller, and in an alloy it also counts how the atoms share the space.", "Our own script averages the atoms' charges, and gives any maximum of the density on a bond between two like atoms of a non-metal or metalloid to those atoms.", "The remaining notes are on the crystal's structure and ground state.", "The gap of a halide in r²SCAN+rVV10 is typically 25 to 35% too narrow, by our tests."], "values": {"mean_charges_e": {"Na": 0.89, "In": 1.74, "Cl": -0.73}, "mean_basin_volumes_Å3": {"Na": 9.3, "In": 13.5, "Cl": 34.0}}, "structure": {"cell": {"a": 6.825, "c": 12.326}, "sites": [["Na", "2a", 0, 0, 0.25], ["Na", "4f", "1/3", "2/3", 0.5377], ["In", "2c", "1/3", "2/3", 0.25], ["Cl", "12i", 0.0444, 0.3608, 0.1279]], "relaxed_in": "r²SCAN+rVV10", "starting_structure": "a calculated one from the Materials Project"}, "ground_state": {"method": "r²SCAN+rVV10", "program": "our DFT code", "energy_above_hull_meV_per_atom": 0, "magnetic_order": "none"}, "run_times": {"this_property": ["Our DFT code, r²SCAN+rVV10 single point with Bader charges (20 atoms, 75 k-points): 28 s on 4 vCPUs (AMD EPYC)."]}}